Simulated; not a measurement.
{"formula": "HoVO4", "space_group": "I4_1/amd", "property": "relaxed structure and ground state", "method": {"name": "r²SCAN0", "program": "our DFT code", "in_general": "The crystal is relaxed with density functional theory in our DFT code, a plane-wave PAW code, using r²SCAN0, a hybrid of r²SCAN with a quarter of exact exchange, with spin. DFT starts from a learned potential's guess (PET-MAD or PET-OMat) where that lies near the starting structure, and from the starting structure too where the guess goes far. A few collinear magnetic orders are tried wherever a moment survives, and the relaxation keeps the starting symmetry unless such an order lowers it. All this is at 0 K, for perfectly ordered crystals, without zero-point energy, spin–orbit coupling, a Hubbard U or long-range dispersion forces. Here r²SCAN relaxes each crystal first and searches its magnetic orders. r²SCAN0 then relaxes it again on a coarser k-mesh, and its energy is corrected to the usual mesh by the change that r²SCAN shows between the two. In HSE06, where we tested it, that leaves an error of about 2 meV per atom in an insulator, and up to 20 in a metal. Where both functionals give a crystal no moments and a gap of over 0.15 eV, and r²SCAN shows that the coarser mesh displaces its structure, that is corrected in the same way.", "caveats": ["Holding 4f in the core can leave false steps in formation energy against La and Lu, which keep it in the valence. We haven't measured them in r²SCAN0. A frozen 4f shell overstates the lanthanides' contraction. In our r²SCAN tests against measured cells, insulators' volumes were typically 2% too large with Pr or Nd and 1 to 2% too small with Dy to Tm, against 0.5% too large with Y, La or Lu.", "Our PAW files hold the 4f electrons of Ho in the core, as those of a trivalent ion, so its 4f moments and levels are left out unless a method treats that shell by name."]}, "notes": ["Ho is calculated as trivalent, with its 4f electrons held in the core, so their moment and levels are left out. Its PAW file is pslibrary's, regenerated by Quantum ESPRESSO 7.5's atomic code with an added f projector that was set by agreement with VASP.", "Holding 4f in the core can leave false steps in formation energy against La and Lu, which keep it in the valence. We haven't measured them in r²SCAN0. A frozen 4f shell overstates the lanthanides' contraction. In our r²SCAN tests against measured cells, insulators' volumes were typically 2% too large with Pr or Nd and 1 to 2% too small with Dy to Tm, against 0.5% too large with Y, La or Lu."], "values": {"volume_Å3_per_atom": 12.88, "density_g_per_cm3": 6.01, "band_gap_eV": 5.68, "least_direct_gap_eV": 5.68, "magnetic_order_without_4f_moments": "none"}, "structure": {"origin_choice": 2, "cell": {"a": 7.05, "c": 6.22}, "sites": [["Ho", "4a", 0, 0.75, 0.125], ["V", "4b", 0, 0.25, 0.375], ["O", "16h", 0, 0.0662, 0.2012]], "relaxed_in": "r²SCAN0", "starting_structure": "a measured one from the Crystallography Open Database", "before_relaxation": {"space_group": "I4_1/amd", "origin_choice": 2, "cell": {"a": 7.121, "c": 6.293}, "sites": [["Ho", "4a", 0, 0.75, 0.125], ["V", "4b", 0, 0.25, 0.375], ["O", "16h", 0, 0.064, 0.203]]}}, "measured": ["Measured at an unlisted temperature: a = 7.121 Å and c = 6.293 Å (Fuess and Kallel, Journal of Solid State Chemistry 5, 11, 1972; COD 1526061). The relaxed volume is 3.1% smaller. In the measured cell, the relaxed fractional coordinates put every atom within 0.02 Å of its measured place."], "notes_on_the_results": {"notes": ["Relaxed HoVO₄: space group I4_1/amd, 12 atoms in the primitive cell, 12.88 Å³ per atom, 6.01 g/cm³", "Neighbours: Ho has 8 O (4 at 2.28 and 4 at 2.41 Å) [distorted HoO₈ triangular dodecahedron]. V has 4 O at 1.69 Å [VO₄ tetrahedron, angles 100 to 114°]. O has 1 V at 1.69 Å and 2 Ho at 2.28 and 2.41 Å. The shortest Ho–V distance is 3.11 Å, Ho–Ho 3.85 Å and V–V 3.85 Å.", "Formation energy: −3.358 eV per atom, from hcp Ho (space group P6_3/mmc, with weak ferromagnetic 5d moments in r²SCAN0), bcc V (space group Im-3m) and O₂ molecules.", "Magnetism: no moments. Ho's 4f moment is left out, since its 4f electrons are held in the core.", "r²SCAN had relaxed the crystal to 13.09 Å³ per atom.", "Band gap (r²SCAN0): 5.68 eV, direct, at Γ. On this structure r²SCAN's gap is 3.46 eV, and direct."]}, "run_times": {"this_calculation": ["Our DFT code, r²SCAN single point, 4 runs (12 atoms): from 5 s (3×3×3 k-mesh) to 13 s (256 k-points) on 4 vCPUs, summing to 39 s.", "Our DFT code, r²SCAN relaxation (12 atoms, 4×4×4 k-mesh, 6 steps): 9 s on 4 vCPUs (AMD EPYC).", "Our DFT code, r²SCAN0 relaxation (12 atoms, 3×3×3 k-mesh, 6 steps): 72 s on 16 vCPUs (Intel Xeon).", "Our DFT code, r²SCAN single point with band energies, 3 runs (12 atoms, 4×4×4 k-mesh): from 7 s (bands at 60 k-points) to 11 s (bands at 9 k-points) on 4 vCPUs, summing to 25 s.", "Our DFT code, r²SCAN0 single point with band energies (12 atoms, 32 k-points, bands at 1 k-point): 28 s on 16 vCPUs (Intel Xeon).", "Together these used 32 vCPU-minutes."]}}